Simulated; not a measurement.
{"formula": "LaYbS3", "space_group": "Pnma", "property": "Bader charges", "method": {"name": "r²SCAN, with Bader's analysis of the density", "program": "our DFT code", "known_error": "In our tests on over 100 crystals, our DFT code's and VASP's mean charges of an element differed by 0.01 e in the median, and by about 0.3 e at most, in perchlorates, where our DFT code's match a calculation with all the electrons."}, "notes": ["A Bader charge is not an oxidation state: in a salt it's usually smaller, and in an alloy it also counts how the atoms share the space.", "Our own script averages the atoms' charges, and gives any maximum of the density on a bond between two like atoms of a non-metal or metalloid to those atoms.", "The values leave out spin–orbit coupling.", "The remaining notes are on the crystal's structure and ground state.", "r²SCAN binds trivalent Yb too weakly, by about 0.6 eV for each Yb atom beyond its usual error, and divalent YbCl₂ by 0.4, in our tests against measurement. It also puts Yb's filled 4f levels too high, which narrows the gap of a compound of divalent Yb or closes it.", "The ground state's band edges weren't searched for again with spin–orbit coupling, so its gap with that may be too wide. The ground state's two gaps alone don't show whether spin–orbit coupling has inverted the bands.", "Beside the open 4f shell of trivalent Ce, Eu or Yb, the gap in r²SCAN usually opens at the 4f levels, and was 4 to 8 times too narrow in our tests on five oxides.", "r²SCAN can choose the wrong magnetic order, or give one to a crystal that really has none."], "caution": "The crystal's structure or ground state is in some doubt; see the notes after the results.", "structure": {"cell": {"a": 7.418, "b": 9.958, "c": 6.665}, "sites": [["La", "4c", 0.0939, 0.25, 0.463], ["Yb", "4a", 0, 0, 0], ["S", "4c", 0.4531, 0.25, 0.6326], ["S", "8d", 0.1873, 0.5678, 0.6766]], "relaxed_in": "r²SCAN", "starting_structure": "a calculated one from the Materials Project"}, "values": {"mean_charges_e": {"La": 1.97, "Yb": 1.86, "S": -1.27}, "mean_basin_volumes_Å3": {"La": 21.4, "Yb": 14.0, "S": 29.2}}, "ground_state": {"method": "r²SCAN", "program": "our DFT code", "energy_above_hull_meV_per_atom": 67, "magnetic_order": "antiferromagnetic", "kind_of_order_is_decided_in_this_method": false}, "notes_on_the_results": {"notes": ["The remaining notes are on the crystal's structure and ground state.", "The crystal's relaxation began in space group Pna2_1 with 20 atoms in the primitive cell, and ended within 0.03 Å of the higher symmetry of space group Pnma.", "Another structure of this formula, a measured one (COD 1532896) in space group Cmcm, lies 15 meV per atom below the crystal.", "The magnetic order is undecided, since the lowest states are too close to rank with confidence."]}, "run_times": {"this_property": ["Our DFT code, r²SCAN single point with Bader charges (40 atoms, 96 k-points, spin-polarised): 22 min on 16 vCPUs (AMD EPYC)."]}}